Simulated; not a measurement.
{"formula": "InGa3O6", "space_group": "P-1", "property": "elastic stiffness", "method": {"name": "r²SCAN, from the stresses under strains of about 1% with the atoms relaxed, at 0 K", "program": "dft", "known_error": "In our tests of r²SCAN on semiconductors and insulators without moments, the bulk modulus was typically 6% from the measured one (167 crystals), and the shear modulus 4%, mostly too high (57)."}, "notes": ["The constants are the independent ones, in Voigt's notation, with x along a and y in the plane of a and b.", "The first three moduli are a polycrystal's, as Hill's means of Reuss's and Voigt's bounds, and they give the sound speeds and the Debye temperature. The hydrostatic bulk modulus is a single crystal's, in the limit of zero pressure. The minimum conductivity is Cahill's estimate of what vibrations alone would carry in the same solid fully disordered, at high temperature, and isn't the crystal's.", "An elastically stable crystal can still have unstable vibrations.", "The remaining notes are on the crystal's structure and ground state.", "The gap in r²SCAN is typically 20 to 30% too narrow, by our tests."], "values": {"bulk_modulus_GPa": 165, "shear_modulus_GPa": 70.2, "young_modulus_GPa": 184, "poisson_ratio": 0.31, "elastically_stable": true, "elastic_constants_GPa": {"C11": 339, "C12": 120, "C13": 88.7, "C22": 214, "C23": 114, "C33": 305, "C44": 53.6, "C55": 58.4, "C66": 81.4, "C14": -8.7, "C15": -0.1, "C16": 1.7, "C24": 16.1, "C25": 0.0, "C26": 2.1, "C34": -1.0, "C35": -1.6, "C36": 1.7, "C45": 0.7, "C46": 0.8, "C56": -11.2}, "density_g_per_cm3": 6.13, "hydrostatic_bulk_modulus_GPa": 162, "bulk_modulus_bounds_GPa": [162, 167], "shear_modulus_bounds_GPa": [66.0, 74.4], "universal_anisotropy_index": 0.67, "bulk_over_shear_modulus": 2.35, "young_moduli_along_x_y_z_GPa": [263, 141, 242], "linear_compressibilities_along_x_y_z_per_TPa": [1.41, 2.99, 1.75], "longitudinal_sound_speed_km_per_s": 6.49, "transverse_sound_speed_km_per_s": 3.38, "mean_sound_speed_km_per_s": 3.78, "debye_temperature_K": 501, "minimum_lattice_thermal_conductivity_W_per_m_K": 1.5}, "structure": {"cell": {"a": 6.289, "b": 6.498, "c": 6.677, "alpha": 72, "beta": 61.95, "gamma": 75.79}, "sites": [["In", "2i", 0.0768, 0.3118, 0.195], ["Ga", "2i", 0.1081, 0.1729, 0.7089], ["Ga", "2i", 0.4052, 0.8117, 0.2941], ["Ga", "2i", 0.4222, 0.6883, 0.8169], ["O", "2i", 0.0628, 0.6664, 0.0614], ["O", "2i", 0.1295, 0.9665, 0.2635], ["O", "2i", 0.2392, 0.3233, 0.4042], ["O", "2i", 0.3013, 0.6778, 0.6035], ["O", "2i", 0.3683, 0.0101, 0.7688], ["O", "2i", 0.4555, 0.3527, 0.9321]], "relaxed_in": "r²SCAN", "starting_structure": "an ordered model of a disordered alloy, made by putting other elements into a structure from the Materials Project or the Crystallography Open Database and relaxing it with the learned potential PET-OMat"}, "ground_state": {"method": "r²SCAN", "program": "dft", "energy_above_hull_meV_per_atom": 12, "magnetic_order": "none"}, "run_times": {"this_property": ["r²SCAN relaxation in a fixed cell for the elastic constants, 13 runs (20 atoms, 100 k-points): from 28 s (4 steps) to 93 s (5 steps) on 4 vCPUs, summing to 12 min."]}}